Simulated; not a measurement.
{"formula": "NaLi3Np2Se6", "space_group": "C2/m", "property": "altermagnetism and spin splitting", "method": {"name": "r²SCAN", "program": "dft", "known_error": "Its classing of a given order agreed with a second analysis for all 137 antiferromagnets in our tests, so it is as sure as the calculated order and structure."}, "notes": ["These values belong to the calculated collinear order, which may well not be the real one, and another order would have others.", "The values leave out spin–orbit coupling.", "The remaining notes are on the crystal's structure and ground state.", "A partly filled 5f shell has several states in r²SCAN, and a calculation can end in one that is up to 0.1 eV per atom above the lowest, with another gap and another ranking of the magnetic orders.", "The moments on neptunium are the spins alone, without the orbital moment, which opposes the spin and is usually as large or larger. The real moments on neptunium, and their order, may be quite different, or they may vanish.", "r²SCAN puts the filled 5f levels of neptunium too high and the empty ones too low, so the real gap may be much wider than r²SCAN's.", "r²SCAN can choose the wrong magnetic order, or give one to a crystal that really has none."], "values": {"is_altermagnet": false, "largest_spin_moment_within_a_sphere_μB": 3.0}, "structure": {"cell": {"a": 17.215, "b": 4.126, "c": 8.167, "beta": 102.09}, "sites": [["Na", "2a", 0, 0, 0], ["Li", "2c", 0, 0, 0.5], ["Li", "4i", 0.3399, 0, 0.1587], ["Np", "4i", 0.3403, 0, 0.6776], ["Se", "4i", 0.1688, 0, 0.5751], ["Se", "4i", 0.1747, 0, 0.0925], ["Se", "4i", 0.4994, 0, 0.7352]], "relaxed_in": "r²SCAN", "starting_structure": "a calculated one from the Alexandria database"}, "ground_state": {"method": "r²SCAN", "program": "dft", "energy_above_hull_meV_per_atom": 36, "magnetic_order": "antiferromagnetic"}, "notes_on_the_results": {"notes": ["In the calculated order, spins are opposed in all of the Np–Np pairs at 4.13 Å and in half at 4.31 Å. The real crystal's pattern can be another.", "It isn't an altermagnet, since a translation takes one spin's atoms to the other's, which makes the two spins' bands the same at every k-point. None of the orders that were searched is one."]}}